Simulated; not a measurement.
{"formula": "CuI", "space_group": "F-43m", "property": "the optical frequencies, with the atoms that move in each", "method": {"name": "lattice dynamics at Γ, starting from the crystal as relaxed in revTPSS", "program": "VASP 6.6.1", "run_in": "revTPSS", "as_run": ["VASP calculated the vibrations at Γ from displacements in revTPSS, for the relaxed crystal."], "in_general": "The harmonic frequencies at the zone centre of the primitive cell are calculated in the ground state's own method and magnetic order, for a metal or an insulator. They leave out the longitudinal shift, anharmonicity and the rest of the zone, so they can't show that a crystal is stable. Against 15 or more crystals' measurements, r²SCAN's and HSE06's highest frequency was typically 2 or 3% off, more if soft. Our DFT code gives the force constants, or VASP the forces on displaced atoms, from which our own scripts take them. The scripts impose the crystal's symmetry and the acoustic sum rule, and find the modes."}, "notes": ["VASP calculated the vibrations at Γ from displacements in revTPSS, for the relaxed crystal."], "structure": {"cell": {"a": 5.996}, "sites": [["Cu", "4a", 0, 0, 0], ["I", "4c", 0.25, 0.25, 0.25]], "relaxed_in": "revTPSS", "starting_structure": "a measured one from the Crystallography Open Database"}, "values": {"lowest_optical_vibration_at_Γ_in_cm⁻¹": 130, "highest_vibration_at_Γ_without_the_longitudinal_shift_in_cm⁻¹": 130}, "notes_on_the_results": {"notes": ["Optical vibrations at Γ in cm⁻¹: 130 (×3). Its kinetic energy is 67% Cu and 33% I. In a polar crystal these are the transverse frequencies.", "Each element's frequency in cm⁻¹, if one of its atoms moved in every primitive cell, all in step, with the other atoms held, as a root mean square over sites and directions: Cu 106 and I 75. The root mean square of all the frequencies at Γ, with the three acoustic ones as zero, is 92 cm⁻¹."]}, "run_times": {"this_calculation": ["VASP, revTPSS forces in one displaced cell for Γ phonons, 2 runs (2 atoms, 432 k-points): 24 to 28 s each on 16 vCPUs (AMD EPYC)."]}}